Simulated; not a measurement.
{"formula": "CaAl2O4", "space_group": "P6_3", "property": "vacancy", "of": {"defect": "Ca vacancy", "site": ["Ca", "2b", "1/3", "2/3", 0.5708], "charge": 0}, "method": {"name": "r²SCAN supercell, relaxed in a fixed cell", "program": "dft", "known_error": "In 25 pure metals the vacancy's energy was 0.3 eV from the measured one on average and up to 1.1 eV off, and five vacancies other than O's in compounds with a gap were 0.2 to 1.1 eV too low; no alloy or metallic compound was checked, and of magnetic compounds only two oxides, whose O vacancies were 0.3 and 0.9 eV too high."}, "notes": ["It is in a supercell of 126 atoms that repeats every 11.9 Å.", "In the compound the chemical potential of Ca is at most its element's, and wherever it is lower, the vacancy costs less by as much.", "Only the neutral defect was calculated, though in a crystal with a gap a charged one may cost less.", "An element's sites are numbered in the order in which the structure lists them.", "The remaining notes are on the crystal's structure and ground state.", "A real form can lie above another if it is made at high pressure or temperature. DFT can also misrank two forms, as r²SCAN puts rutile above anatase, and hcp Co above bcc.", "The gap in r²SCAN is typically 20 to 30% too narrow, by our tests."], "caution": "Some of these results are doubtful; see the notes after them.", "values": {"formation_energy_with_its_atom_put_in_its_element_eV": 10.31, "the_same_with_no_atom_moved_eV": 11.06, "element_as": "fcc Ca (space group Fm-3m)", "change_of_net_moment_muB": 2.0}, "structure": {"cell": {"a": 8.745, "c": 8.094}, "sites": [["Ca", "2a", 0, 0, 0], ["Ca", "2b", "1/3", "2/3", 0.0031], ["Ca", "2b", "1/3", "2/3", 0.5708], ["Al", "6c", 0.0207, 0.3392, 0.705], ["Al", "6c", 0.0278, 0.3419, 0.3118], ["O", "6c", 0.0984, 0.553, 0.787], ["O", "6c", 0.111, 0.2244, 0.8033], ["O", "6c", 0.1216, 0.3837, 0.5092], ["O", "6c", 0.2081, 0.7909, 0.1768]], "relaxed_in": "r²SCAN", "starting_structure": "a calculated one from the Materials Project"}, "ground_state": {"method": "r²SCAN", "program": "dft", "energy_above_hull_meV_per_atom": 20, "magnetic_order": "none"}, "notes_on_the_results": {"notes": ["Of the sites that DFT relaxed, the cheapest is Ca3.", "Relaxing moves the nearest atoms: 6 O by 0.10 to 0.35 Å outwards. The distances that shorten by 0.4 Å or more, to under 3.6 Å, are 3 Ca–O from 2.97 to 2.55 Å.", "The crystal's gap in r²SCAN is 4.97 eV, and the vacancy leaves 2.0 empty states about 0.2 eV above the valence band. Its filled levels lie up to about 0.2 eV above the valence band.", "Many real oxides, nitrides and halides trap a hole on one or two anions beside a cation's vacancy, and a functional without exact exchange tends to spread it. So such a vacancy's empty levels may lie much deeper in the gap, and nothing here shows that it is a shallow acceptor.", "A learned potential (PET-OMat) gave DFT its first guesses, and found no other low minimum by pushing the atoms around this vacancy. From the undistorted crystal, DFT reached the same energy. Eight further starting structures for DFT, on two of the sites, had a new bond between two of the vacancy's anions. Those gave no clearly lower form. Also relaxed: Ca1 from its first guess, 0.04 eV higher (its largest move is O's 0.50 Å and its shortest new contact is Ca–O at 2.52 Å); Ca3 from a starting structure with bonded anions, 0.46 eV higher (its largest move is O's 1.68 Å, its shortest new contact is O–O at 1.45 Å and its highest filled level lies about 0.4 eV above the valence band); Ca1 from a starting structure with bonded anions, 1.40 eV higher (its largest move is O's 1.18 Å, its shortest new contact is O–O at 1.51 Å and its highest filled level lies about 0.4 eV above the valence band); Ca1 from a starting structure with bonded anions, 1.49 eV higher; Ca1 from a starting structure with bonded anions, 1.59 eV higher; Ca3 from a starting structure with bonded anions, 1.76 eV higher; Ca1 from a starting structure with bonded anions, 2.17 eV higher. A further site was relaxed only with that potential, which puts Ca2 higher, though it can misrank them.", "The remaining notes are on the crystal's structure and ground state.", "The crystal lies 20 meV per atom above another structure of this formula, one from the Materials Project in space group P2_1/m."]}, "run_times": {"this_property": ["The learned potential PET-OMat, relaxations of a supercell with a vacancy (125 atoms, 3 defect positions): 1.9 min on 16 vCPUs (Intel Xeon).", "r²SCAN relaxation in a fixed cell, 19 runs (4 k-points): from 26 s (125 atoms, 7 steps) to 1.9 min (125 atoms, 23 steps) on 16 vCPUs (AMD EPYC), summing to 22 min.", "r²SCAN single point, 41 runs: from 21 s (42 atoms, 81 k-points) to 2.3 min (125 atoms, 3×3×3 k-mesh, spin-polarised) on 16 vCPUs (AMD EPYC), summing to 39 min.", "r²SCAN single point (42 atoms, 12 k-points): 23 s on 4 vCPUs (AMD EPYC).", "Together these used 17 vCPU-hours.", "Its runs, timed or not, include those on the perfect crystal, but not any shared ones behind its element's energy."]}}